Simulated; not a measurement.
{"formula": "RbInS2", "space_group": "C2/c", "property": "relaxed structure and ground state", "method": {"name": "PBE+D3", "program": "dft", "in_general": "The crystal is relaxed with density functional theory in a plane-wave PAW code, using PBE+D3, with spin. That is PBE, a GGA functional, with the D3(BJ) correction for dispersion forces. DFT starts from a learned potential's guess (PET-MAD or PET-OMat) where that lies near the starting structure, and from the starting structure too where the guess goes far. A few collinear magnetic orders are tried wherever a moment survives, and the relaxation keeps the starting symmetry unless such an order lowers it. All this is at 0 K, for perfectly ordered crystals, without zero-point energy, spin–orbit coupling or a Hubbard U."}, "structure": {"cell": {"a": 11.1, "b": 11.1, "c": 15.651, "beta": 100.22}, "sites": [["Rb", "8f", 0.0349, 0.1874, 0.3885], ["Rb", "8f", 0.2159, 0.4378, 0.1132], ["In", "8f", 0.1018, 0.1883, 0.6596], ["In", "8f", 0.1469, 0.4369, 0.8405], ["S", "4e", 0, 0.4267, 0.25], ["S", "4e", 0, 0.9481, 0.25], ["S", "8f", 0.047, 0.3128, 0.9392], ["S", "8f", 0.2032, 0.0627, 0.5619], ["S", "8f", 0.2392, 0.1875, 0.2498]], "relaxed_in": "PBE+D3", "starting_structure": "a measured one from the Crystallography Open Database", "before_relaxation": {"space_group": "C2/c", "cell": {"a": 11.065, "b": 11.064, "c": 15.58, "beta": 100.24}, "sites": [["Rb", "8f", 0.0349, 0.1875, 0.3878], ["Rb", "8f", 0.2155, 0.4381, 0.1122], ["In", "8f", 0.1018, 0.1883, 0.6598], ["In", "8f", 0.1467, 0.4367, 0.8404], ["S", "4e", 0, 0.4285, 0.25], ["S", "4e", 0, 0.9464, 0.25], ["S", "8f", 0.0467, 0.3128, 0.938], ["S", "8f", 0.2034, 0.0625, 0.5638], ["S", "8f", 0.2412, 0.1878, 0.2498]]}}, "values": {"volume_Å3_per_atom": 29.65, "density_g_per_cm3": 3.7, "formation_energy_eV_per_atom": -1.003, "band_gap_eV": 2.2, "least_direct_gap_eV": 2.2, "magnetic_order": "none"}, "measured": ["Measured at an unlisted temperature: a = 11.065 Å, b = 11.064 Å, c = 15.580 Å and β = 100.24° (Huang et al., Journal of Solid State Chemistry 178, 2128, 2005; COD 1535651). The relaxed volume is 1.1% larger. In the measured cell, the relaxed fractional coordinates put every atom within 0.03 Å of its measured place."], "notes_on_the_results": {"notes": ["Relaxed RbInS₂: space group C2/c, 32 atoms in the primitive cell, 29.65 Å³ per atom, 3.70 g/cm³", "Neighbours: Rb1 has 8 S (6 at 3.30 to 3.41 and 2 at 3.99 to 4.00 Å) and 2 Rb at 3.92 and 3.93 Å. Rb2 has 8 S (6 at 3.32 to 3.49 and 2 at 4.00 to 4.01 Å), 2 Rb at 3.92 and 3.93 Å and 2 In at 4.02 Å. In1 and In2 have 4 S at 2.47 to 2.48 Å [InS₄ tetrahedron, angles 105 to 112°]. S1, S2 and S5 have 2 In at 2.48 Å (105° apart) and 4 Rb at 3.41 to 3.49 Å. S3 and S4 have 2 In at 2.47 to 2.48 Å (104 to 105° apart) and 4 Rb (2 at 3.30 to 3.33 and 2 at 3.99 to 4.01 Å). The shortest In–In distance is 3.90 Å.", "Formation energy: −1.003 eV per atom, from bcc Rb (space group Im-3m), fcc In (space group Fm-3m, not its usual form) and orthorhombic S₈ (space group Fddd).", "Magnetism: no moments survive from a start with parallel spins.", "Band gap (PBE+D3): 2.20 eV, direct, at Γ. The valence bands are as high at a point near k = (0.12, 0.13, −0.04), to within 0.01 eV. Here k is in the reciprocal axes of the conventional cell."]}, "run_times": {"this_calculation": ["The learned potential PET-MAD, first guess at the structure, which DFT may not use (32 atoms): 13 s on 4 vCPUs (AMD EPYC).", "PBE+D3 single point (32 atoms, 12 k-points, spin-polarised): 28 s on 4 vCPUs (AMD EPYC).", "PBE+D3 single point (32 atoms, 48 k-points): 15 s on 16 vCPUs (Intel Xeon).", "PBE+D3 relaxation (32 atoms, 12 k-points, 6 steps): 13 s on 16 vCPUs (Intel Xeon).", "PBE+D3 single point with band energies, 5 runs (32 atoms, 12 k-points): from 12 s (bands at 12 k-points) to 29 s (bands at 8 k-points) on 16 vCPUs, summing to 95 s.", "s-dftd3, D3 dispersion energies at several volumes (32 atoms): 1 s on 4 vCPUs (Intel Xeon).", "Together these used 36 vCPU-minutes."]}}